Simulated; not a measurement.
{"formula": "Y2NbCo2", "space_group": "Immm", "property": "relaxed structure and formation energy", "method": {"name": "r²SCAN", "program": "dft", "known_error": "On magnetic metals in our tests, it missed measured formation enthalpies by 0.08 eV per atom and volumes by 2% on average. Its competing phases and elements may have used any of our builds. Put on one zero, their energies agreed within 0.13 meV per atom in nine of ten, but about one magnetic run in fifty ended in another state."}, "notes": ["A learned potential took the relaxation's first steps, and DFT finished it. No distortion of lower symmetry was looked for, except any that an order of spins or orbitals brings, so the crystal may be unstable against one.", "The hull is built from a list of measured and predicted phases of these elements, in the same method. Most of those were relaxed by a learned potential and then loosely by DFT, which in a few left the potential's cell as it was.", "In our tests the cohesive energies of 22 transition metals missed by 0.4 eV per atom on average, and a compound carries its elements' errors in proportion.", "The states at the Fermi level are averaged over about 0.1 eV.", "The formation energy is relative to hcp Y (ferromagnetic in r²SCAN, unlike the real metal; the moments lower that metal by about 40 meV per Y atom), bcc Nb and ferromagnetic fcc Co (lower in r²SCAN than its usual form).", "Our list of phases has no other structure of this formula, so none was compared.", "r²SCAN puts the magnetic metals Cr, Fe and Co too low in energy beside many of their compounds, so one that has been made can seem unstable, most of all where that element is among its competing phases. In our tests, the formation energies of CoSb, Co₂P, Zr₂Co, HfCo₂, FeGe, FeSi and Cr₃Si lay about 0.1 to 0.2 eV per atom above measured ones, but those of Pt's alloys with Cr or Fe (CrPt₃, FePt, FePt₃ and Fe₃Pt) lay about as far below.", "r²SCAN can give a metal moments that are too large, or that the real one lacks, and can choose the wrong order."], "structure": {"cell": {"a": 3.91, "b": 5.41, "c": 9.203}, "sites": [["Y", "4i", 0, 0, 0.2963], ["Nb", "2b", 0, 0.5, 0.5], ["Co", "4g", 0, 0.2822, 0]], "relaxed_in": "r²SCAN", "before_relaxation": {"source": "a calculated one from the Alexandria database", "space_group": "Immm", "cell": {"a": 3.884, "b": 5.509, "c": 9.119}, "sites": [["Y", "4i", 0, 0, 0.2962], ["Nb", "2b", 0, 0.5, 0.5], ["Co", "4g", 0, 0.2797, 0]]}}, "values": {"formation_energy_eV_per_atom": -0.035, "energy_above_hull_meV_per_atom": 64, "cohesive_energy_eV_per_atom": 4.86, "band_gap_eV": 0.0, "states_at_fermi_level_per_eV_per_atom": 0.75, "unenhanced_sommerfeld_coefficient_mJ_per_K2_per_mol_of_atoms": 1.76, "density_g_per_cm3": 6.63, "volume_Å3_per_atom": 19.46, "magnetic_order": "antiferromagnetic", "kind_of_order_is_decided_in_this_method": true, "net_moment_μB_per_formula_unit": 0.0, "dimensions_of_bonding": 3, "is_polar": false, "nearest_neighbours_Å": {"Co–Co": 2.36, "Nb–Co": 2.48, "Y–Co": 2.95}, "neighbours": {"Y": "6 Co (4 at 2.95 and 2 at 3.12 Å), 4 Nb (2 at 3.29 and 2 at 3.36 Å) and 4 Y at 3.44 Å", "Nb": "4 Co at 2.48 Å and 8 Y (4 at 3.29 and 4 at 3.36 Å) [icosahedron]", "Co": "1 Co at 2.36 Å, 2 Nb at 2.48 Å and 6 Y (4 at 2.95 and 2 at 3.12 Å) [1 more Co at 3.05 Å]"}, "shortest_distances_of_other_pairs_Å": {"Nb–Nb": 3.91}, "lowest_mixture_of_other_formulas": [{"formula": "YCo", "space_group": "R-3m", "share_of_atoms": 0.6, "formation_energy_eV_per_atom": -0.116, "structure_is_from": "the Materials Project"}, {"formula": "Nb2Co", "space_group": "I4/mcm", "share_of_atoms": 0.3, "formation_energy_eV_per_atom": -0.094, "structure_is_by_analogy": true}, {"formula": "Y", "share_of_atoms": 0.1}], "energy_above_that_mixture_meV_per_atom": 64}, "notes_on_the_results": {"notes": ["The relaxed crystal is itself among the listed phases, one from Alexandria."]}, "run_times": {"relaxation_and_ground_state": ["The learned potential PET-OMat, first guess at the structure, which DFT may not use (5 atoms): 10 s on 4 vCPUs (Intel Xeon).", "r²SCAN single point, 9 runs: from 10 s (5 atoms, 540 k-points, spin-polarised, light settings) to 96 s (10 atoms, 480 k-points, spin-polarised) on 4 vCPUs, summing to 4.8 min.", "r²SCAN single point, 2 runs (10 atoms, 288 k-points, spin-polarised, light settings): 11 to 12 s each on 16 vCPUs (AMD EPYC).", "r²SCAN relaxation, 2 runs (5 atoms, spin-polarised): 30 s (384 k-points, 5 steps) and 49 s (960 k-points, 4 steps) on 4 vCPUs (Intel Xeon 6975P-C).", "r²SCAN relaxation (10 atoms, 480 k-points, spin-polarised, 8 steps): 61 s on 16 vCPUs (AMD EPYC).", "r²SCAN single point, 4 runs (spin-polarised, light settings): from 56 s (5 atoms, 540 k-points) to 4.7 min (10 atoms, 288 k-points) on 4 vCPUs, summing to 10 min.", "r²SCAN single point (10 atoms, 270 k-points, spin-polarised, light settings): 92 s on 16 vCPUs (AMD EPYC).", "r²SCAN single point with band energies (10 atoms, 480 k-points, bands at 320 k-points, spin-polarised): 48 s on 16 vCPUs (Intel Xeon).", "Together these used 2.1 vCPU-hours."]}}